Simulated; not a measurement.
{"formula": "SrCuInS3", "space_group": "P2_1/m", "property": "Seebeck coefficient against doping and temperature", "of": {"carriers": "holes"}, "method": {"name": "Boltzmann equation at a constant relaxation time, on r²SCAN's bands with spin–orbit coupling", "program": "The DFT code and BoltzTraP2 26.3.1", "known_error": "In our tests on 18 doped crystals with gaps under 1 eV in r²SCAN, it missed 76 measured coefficients by 24 μV/K in the median, and nine in ten by under 100. Our checks add no k-points between the lines that a note describes, so a value can occasionally be off by several times what they show, above all where many bands cross near an edge, as in a supercell."}, "notes": ["Each mass is that of one parabolic band with as many holes and the same conductivity or Seebeck coefficient. Those are of the holes alone, and count the undoped crystal's own among them.", "While one sign of carrier conducts, the coefficient depends on how the relaxation time changes with energy, and not on its length. The second set of values has scattering in proportion to the density of states, which in doped crystals missed measurements by more, nearly always falling short, and sometimes had the wrong sign.", "The highest power factor is sought among the dopings of 10¹⁷ to 10²¹ per cm³ that give the coefficient the carriers' own sign, and leave the Fermi level within 0.5 eV of the gap.", "Doping only moves the Fermi level in the static crystal's bands, which is crude at 10²¹ per cm³. Phonon drag and polarons are left out, and whether the crystal can be so doped or so heated isn't calculated.", "The remaining notes are on the crystal's structure and ground state.", "r²SCAN puts Cu's and Ag's filled d levels too high, so such a compound's gap is typically 0.6 to 1.1 eV too narrow, and can close."], "caution": "Some of these results are doubtful; see the notes after them.", "structure": {"cell": {"a": 8.117, "b": 3.914, "c": 8.478, "beta": 104.28}, "sites": [["Sr", "2e", 0.1881, 0.25, 0.2435], ["Cu", "2e", 0.0696, 0.25, 0.5795], ["In", "2e", 0.667, 0.25, 0.1561], ["S", "2e", 0.1117, 0.25, 0.8631], ["S", "2e", 0.56, 0.25, 0.8422], ["S", "2e", 0.7754, 0.25, 0.4702]], "relaxed_in": "r²SCAN", "starting_structure": "a calculated one from the Open Quantum Materials Database"}, "values": {"net_doping_per_cm3": [1e+18, 1e+19, 1e+20, 1e+21], "seebeck_coefficient_microvolt_per_K": {"300 K": [647, 448, 248, 37], "600 K": [679, 481, 281, 65], "900 K": [369, 493, 299, 87]}, "seebeck_coefficient_with_scattering_by_density_of_states_microvolt_per_K": {"300 K": [675, 476, 278, 58], "600 K": [701, 508, 307, 81], "900 K": [-197, 481, 315, 92]}, "seebeck_coefficient_by_axis_microvolt_per_K": {"best conducting": {"300 K": [648, 450, 250, 38], "600 K": [680, 482, 281, 65], "900 K": [495, 495, 298, 85]}, "second": {"300 K": [573, 374, 170, -42], "600 K": [596, 412, 212, 60], "900 K": [-656, 307, 307, 296]}, "third": {"300 K": [619, 420, 219, 43], "600 K": [661, 490, 294, 158], "900 K": [-634, 404, 432, 243]}}, "conductivity_over_relaxation_time_1e18_per_ohm_m_s": {"300 K": [0.019, 0.19, 1.9, 17], "600 K": [0.018, 0.18, 1.7, 15], "900 K": [0.023, 0.16, 1.6, 14]}, "conductivity_over_relaxation_time_by_axis_1e18_per_ohm_m_s": {"best conducting": {"300 K": [0.057, 0.57, 5.7, 49], "600 K": [0.052, 0.52, 5.2, 45], "900 K": [0.063, 0.48, 4.7, 40]}, "second": {"300 K": [0.00094, 0.0093, 0.081, 0.14], "600 K": [0.00047, 0.0046, 0.042, 0.15], "900 K": [0.0052, 0.004, 0.033, 0.28]}, "third": {"300 K": [0.00018, 0.0018, 0.017, 0.1], "600 K": [0.00014, 0.0014, 0.014, 0.13], "900 K": [0.0026, 0.002, 0.017, 0.2]}}, "undoped_seebeck_coefficient_microvolt_per_K": {"600 K": -427, "900 K": -233}, "undoped_seebeck_coefficient_with_scattering_by_density_of_states_microvolt_per_K": {"600 K": -762, "900 K": -471}, "undoped_seebeck_coefficient_by_axis_microvolt_per_K": {"best conducting": {"600 K": -106, "900 K": -25}, "second": {"600 K": -894, "900 K": -660}, "third": {"600 K": -869, "900 K": -657}}, "undoped_conductivity_over_relaxation_time_1e18_per_ohm_m_s": {"600 K": 0.00057, "900 K": 0.021}, "undoped_conductivity_over_relaxation_time_by_axis_1e18_per_ohm_m_s": {"best conducting": {"600 K": 0.001, "900 K": 0.042}, "second": {"600 K": 0.00046, "900 K": 0.014}, "third": {"600 K": 0.00025, "900 K": 0.0067}}, "undoped_carriers_of_each_sign_per_cm3": {"600 K": 7900000000000000.0, "900 K": 4.1e+17}, "fermi_level_below_the_valence_band_top_eV": {"300 K": [-0.14, -0.08, -0.02, 0.11], "600 K": [-0.32, -0.2, -0.08, 0.11], "900 K": [-0.5, -0.33, -0.15, 0.1]}, "conductivity_mass_in_electron_masses": {"300 K": [1.4, 1.5, 1.5, 1.7], "600 K": [1.6, 1.6, 1.6, 1.9], "900 K": [1.8, 1.8, 1.8, 2.1]}, "seebeck_mass_in_electron_masses": {"300 K": [3.3, 3.3, 3.1, 1.2], "600 K": [2.1, 2.1, 2.0, 1.1], "900 K": [1.6, 1.6, 1.6, 1.0]}, "highest_power_factor_over_relaxation_time_1e10_W_per_m_K2_s": {"300 K": 13, "600 K": 17, "900 K": 19}, "doping_at_that_power_factor_per_cm3": {"300 K": 2e+20, "600 K": 3e+20, "900 K": 3e+20}, "seebeck_coefficient_at_that_power_factor_microvolt_per_K": {"300 K": 184, "600 K": 191, "900 K": 192}, "gap_of_these_bands_eV": 0.98}, "ground_state": {"method": "r²SCAN", "program": "dft", "energy_above_hull_meV_per_atom": 48, "magnetic_order": "none"}, "notes_on_the_results": {"notes": ["The undoped crystal's own electrons and holes change the coefficient by 10 μV/K or more up to 10¹⁸ per cm³ at 900 K, and the second set's often at heavier doping and lower temperature too. Those values hang on the gap, and on giving electrons and holes the same relaxation time. r²SCAN usually makes a gap too narrow. HSE06 gives these bands a gap of 1.67 eV.", "The bands have a gap of 0.98 eV, against a gap of 0.98 eV without spin–orbit coupling.", "Within 0.3 eV of their top, the valence bands have maxima at the zone-boundary point k = (0, 0, 0.5) (one valley). Here k is in the reciprocal axes of the conventional cell. Valleys with a barrier of under 15 meV between them count as one. Where two bands cross, the interpolation can make the crossing look like a valley.", "The sums count the calculated bands' states within 1.2 eV of the band edges, with BoltzTraP2's limit on the Fermi function's argument (fd._FD_XMAX) set to 60. For the second set, our script finds the mean squared velocity at each energy in bins of 0.005 meV, on up to eight randomly shifted k-meshes.", "BoltzTraP2 interpolated the bands from 375 k-points that symmetry leaves distinct, and misses further points near the edges by about 1 meV. The crystal's lattice planes lie up to 8.2 Å apart, so each k-point near a band edge was put on a line of 12 across the zone, at right angles to those planes. As a check, the sums were repeated with lines of half as many, and with a Fourier series that is smoother from one line to the next, each time with other random shifts. That changes the given tables of Seebeck coefficients and conductivities by 1% or less, with a coefficient's size taken as at least 86 μV/K and at most 500.", "The undoped values hang on the gap, and the coefficient above all on the assumption that electrons and holes have the same relaxation time. At 600 K they hold only for a perfect crystal, since a real one's defects can outnumber so few carriers. At 300 K so few carriers cross the gap that they aren't given.", "The values without an axis are for grains of all orientations side by side. In so low a symmetry the axes are the conductivity's principal ones, which are found anew at each doping and temperature. It can conduct under 5% as well along the second and along the third as it does at best, so the coefficient there is of little use, and a few carriers of the other sign can set it."]}, "run_times": {"this_property": ["r²SCAN+SOC single point with band energies, 3 runs (12 atoms, 72 k-points): from 26 s (bands at 48 k-points) to 66 s (bands at 78 k-points) on 16 vCPUs (Intel Xeon), summing to 2.3 min.", "r²SCAN+SOC single point with band energies (12 atoms, 72 k-points, bands at 240 k-points): 49 s on 16 vCPUs (Intel Xeon).", "BoltzTraP2, band interpolation and Boltzmann transport, 3 runs (12 atoms, 7 bands): from 8 s to 15 s (both of those: 375 irreducible k-points) on 4 vCPUs (Intel Xeon), summing to 35 s.", "BoltzTraP2, band interpolation and search for valleys (12 atoms, 7 bands, 141 irreducible k-points): 2 s on 4 vCPUs (Intel Xeon).", "Together these used 52 vCPU-minutes."]}}